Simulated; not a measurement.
{"material": "amorphous SiO₂/largely crystalline HfO₂ with an oxide layer of 50% La and 50% Li", "family": "dipole layers between amorphous silica and largely crystalline hafnia", "design": {"dopant": "La", "codopant": "Li", "share": 50}, "added_cations_1e14_per_cm2": {"La": 3.63, "Li": 3.63}, "method": "Learned potentials made this structure. NEP89 quenched the two films, and PET-MAD relaxed them, and then, with every mass set to 25 u, melted the middle of the stack at 5000 K, held it at 3200 K for 4.5 ps, cooled it to 1400 K in 9 ps and then to 100 K, and relaxed it. r²SCAN at 500 eV (PAW, Γ point, dipole correction) then relaxed it for up to 12 steps, towards 0.12 eV/Å. Atoms tagged 0 stayed where the potentials put them, and those tagged 2 moved as one body. The undoped stacks' and crystalline oxides' values were calculated beforehand in the DFT code, with the same PAW files. A threshold shift is the vacuum step of a blank, which is the same stack with a layer of HfO₂, less this stack's.", "check_against_measurements": "This method missed its check: for six elements, differences between mean shifts were 0.32 V off, where 0.25 was allowed and predicting no change gives 0.44. That supports a large change's direction, and not its size. The other quantities are unchecked. No measured shift was compared for Li.", "limits": "There is no silicon channel, gate metal or fixed charge, and the layer was put at the interface by hand. The potentials have no explicit long-range electrostatics. PET-MAD's energies favour large dipoles more than r²SCAN's do, so it probably exaggerates differences between layers. The slab's free faces can set its gap. The melt's height is fixed by an assumed volume for each oxide, which the added thickness mostly repeats.", "note": "This is one small glass. Its step scatters from glass to glass by 0.6 to 1.2 V, depending on the layer, so only the mean of many is a prediction. A state's shares are as the DFT code divides it among the atoms, and another division would give other shares.", "zero_of_the_shifts": "The blank only adds HfO₂ to HfO₂, which should shift nothing, yet its vacuum step lies 0.26 ± 0.05 V from that of the stack with no layer, for an unknown cause. So the zero of these shifts is unsure by about that much, and those from the blank were mostly more negative than the measured ones.", "threshold_shift_of_all_cells_V": {"mean": -0.989, "standard_error": 0.079, "cells": 128, "mean_from_the_stack_with_no_layer": -0.724}, "r2SCAN": {"vacuum_step_hafnia_less_silica_eV": -1.025, "slab_gap_eV": 4.348, "highest_filled_state_shares": {"O": 0.94, "Si": 0.01, "Hf": 0.02, "Li": 0.01, "La": 0.02}, "lowest_empty_state_shares": {"O": 0.4, "Si": 0.0, "Hf": 0.54, "Li": 0.0, "La": 0.06}, "threshold_shift_V": -0.655, "largest_force_left_eV_per_angstrom": 0.047, "dopants": {"La": {"effective_coordination_number": 5.71, "oxygen_bond_angstrom": 2.456, "share_of_its_oxygens_on_Si": 0.43, "share_of_its_oxygens_on_Hf": 0.74}, "Li": {"effective_coordination_number": 3.18, "oxygen_bond_angstrom": 1.946, "share_of_its_oxygens_on_Si": 0.89, "share_of_its_oxygens_on_Hf": 0.22}}, "Si_O_Si_bridges": 40, "oxygens_on_one_Si": 16, "O_O_bonds": 0}, "structure_from_the_learned_potentials": {"cell_angstrom": [10.5, 10.5, 29.0], "elements": "O O Si O O Si O Si Si O O O Si O O O O O O O O O O Si O O O O O Si Si O Si Si O O O O Si O O O O Si Si O Si Si Si O O Si Si O Si O O O Si O O O Si O Si O O Si O O O Si O O Hf O O O Hf O Hf O O O O O O Hf O O Hf O O O O O Hf O Hf O Hf O Hf O Hf Hf O Hf Hf Hf O Hf O O Hf O O Hf O Hf O Hf O O O O O O O O Hf Hf O Hf O O O O Hf O Hf O O O O O Li O Li Li La La O O La La Li O O O", "tags": "1011100100000111101111000110011001011110001000101000001011010010000110101212212112111221121111211222112222122221212121221122122111121112222112121111111111111111", "positions_angstrom": [[7.124, 8.234, 11.888], [4.267, 9.809, 9.012], [2.832, 2.651, 10.625], [9.142, 0.56, 14.756], [10.172, 3.009, 14.121], [1.011, 0.326, 6.964], [6.202, 9.382, 7.091], [8.399, 1.237, 10.853], [4.406, 6.244, 7.433], [1.91, 1.123, 5.863], [3.037, 5.492, 7.824], [6.726, 3.792, 5.404], [10.164, 8.204, 6.852], [1.156, 6.638, 10.247], [9.398, 1.512, 12.135], [5.302, 1.754, 14.143], [5.512, 3.681, 12.428], [7.624, 4.59, 7.822], [2.258, 9.036, 10.634], [6.599, 0.926, 16.302], [2.547, 3.1, 12.137], [2.476, 1.069, 10.358], [8.337, 10.475, 8.082], [10.288, 6.881, 9.393], [7.386, 8.302, 9.13], [2.108, 3.752, 9.619], [8.532, 10.102, 10.711], [5.408, 3.419, 7.685], [9.9, 5.67, 8.387], [5.767, 3.298, 13.971], [5.506, 0.45, 15.199], [10.489, 1.35, 7.67], [3.357, 1.663, 6.39], [1.964, 7.576, 11.323], [8.288, 2.269, 6.75], [0.932, 7.865, 12.657], [3.284, 6.88, 11.88], [4.784, 4.304, 14.78], [8.023, 8.504, 10.595], [9.252, 4.658, 5.9], [2.946, 2.609, 7.671], [0.332, 9.541, 6.239], [2.991, 5.218, 16.477], [2.288, 4.052, 7.999], [7.985, 3.82, 6.431], [8.599, 2.178, 9.386], [5.852, 2.903, 11.065], [4.647, 9.438, 7.471], [2.744, 10.178, 9.568], [0.233, 6.815, 6.217], [1.908, 10.267, 8.189], [6.268, 4.406, 8.675], [8.918, 1.454, 7.988], [4.84, 5.424, 6.067], [0.612, 6.731, 13.875], [10.433, 8.205, 8.466], [6.974, 7.02, 14.699], [6.614, 3.988, 10.157], [7.622, 9.087, 7.745], [9.232, 7.379, 10.554], [4.16, 0.255, 6.617], [5.475, 5.844, 8.642], [10.068, 1.413, 13.685], [4.175, 7.852, 7.223], [10.364, 5.351, 6.855], [8.543, 8.26, 6.692], [1.026, 4.237, 6.998], [3.648, 3.851, 15.875], [3.999, 0.242, 15.727], [4.233, 2.712, 5.473], [6.872, 1.653, 11.277], [5.255, 3.833, 6.089], [1.573, 5.476, 13.825], [6.687, 0.774, 23.536], [6.282, 9.574, 19.404], [6.69, 4.274, 23.546], [1.436, 0.772, 23.537], [10.139, 9.864, 17.828], [2.732, 9.514, 23.168], [0.309, 5.972, 17.867], [1.463, 5.948, 19.491], [9.457, 2.522, 21.777], [5.341, 0.722, 19.929], [2.443, 0.679, 18.717], [8.731, 2.308, 17.427], [9.129, 7.774, 23.589], [6.735, 6.02, 21.584], [7.086, 6.012, 19.51], [0.463, 7.428, 15.399], [6.732, 9.524, 21.579], [4.233, 5.032, 18.365], [5.913, 9.041, 17.569], [0.256, 0.904, 20.0], [5.533, 4.466, 19.876], [6.736, 2.53, 21.582], [5.811, 7.662, 19.999], [8.958, 4.56, 14.466], [1.484, 6.018, 21.584], [2.734, 2.518, 23.17], [6.688, 7.775, 23.538], [9.998, 7.846, 17.301], [6.053, 5.844, 17.776], [7.984, 9.52, 23.163], [4.204, 9.516, 21.777], [0.07, 0.772, 22.063], [7.984, 2.52, 23.167], [8.442, 8.727, 16.228], [7.984, 6.021, 23.17], [2.733, 6.016, 23.172], [0.069, 7.771, 22.064], [3.877, 7.768, 23.594], [9.748, 4.015, 17.94], [3.882, 4.266, 23.596], [8.178, 4.346, 19.18], [5.318, 7.768, 22.067], [0.458, 7.802, 19.844], [4.206, 6.018, 21.784], [8.462, 0.409, 16.879], [1.436, 7.768, 23.54], [0.073, 4.271, 22.067], [9.545, 6.286, 13.58], [1.118, 9.733, 19.303], [9.129, 0.768, 23.588], [9.456, 9.522, 21.771], [4.665, 7.296, 16.001], [3.877, 0.763, 23.59], [1.486, 2.528, 21.583], [1.701, 8.66, 17.478], [2.77, 4.199, 19.486], [0.271, 4.192, 19.881], [6.609, 7.47, 16.655], [5.323, 4.27, 22.071], [2.648, 2.811, 15.179], [1.662, 2.44, 19.464], [7.758, 0.231, 18.787], [4.209, 2.521, 21.783], [1.482, 9.519, 21.581], [9.132, 4.269, 23.59], [5.318, 0.768, 22.065], [9.053, 4.955, 16.302], [2.704, 7.336, 16.308], [1.44, 4.271, 23.545], [3.09, 6.68, 18.584], [9.457, 6.021, 21.78], [6.061, 9.674, 14.347], [0.887, 2.766, 17.68], [1.489, 3.608, 13.803], [1.052, 0.74, 13.82], [1.68, 9.441, 13.56], [3.123, 1.891, 13.516], [6.686, 2.429, 18.96], [4.852, 7.678, 13.648], [7.294, 3.594, 14.29], [4.459, 2.572, 10.35], [8.318, 8.651, 13.847], [1.974, 0.807, 16.315], [2.774, 5.06, 12.347], [8.239, 7.23, 18.307], [2.818, 8.313, 14.584], [4.419, 3.309, 17.237]]}, "structure_after_r2SCAN": {"cell_angstrom": [10.5, 10.5, 29.0], "elements": "O O Si O O Si O Si Si O O O Si O O O O O O O O O O Si O O O O O Si Si O Si Si O O O O Si O O O O Si Si O Si Si Si O O Si Si O Si O O O Si O O O Si O Si O O Si O O O Si O O Hf O O O Hf O Hf O O O O O O Hf O O Hf O O O O O Hf O Hf O Hf O Hf O Hf Hf O Hf Hf Hf O Hf O O Hf O O Hf O Hf O Hf O O O O O O O O Hf Hf O Hf O O O O Hf O Hf O O O O O Li O Li Li La La O O La La Li O O O", "tags": "1011100100000111101111000110011001011110001000101000001011010010000110101212212112111221121111211222112222122221212121221122122111121112222112121111111111111111", "positions_angstrom": [[7.067, 8.234, 11.838], [4.267, 9.809, 9.012], [2.853, 2.672, 10.596], [9.216, 0.683, 14.634], [10.176, 3.135, 13.948], [1.011, 0.326, 6.964], [6.202, 9.382, 7.091], [8.389, 1.234, 10.821], [4.406, 6.244, 7.433], [1.91, 1.123, 5.863], [3.037, 5.492, 7.824], [6.726, 3.792, 5.404], [10.164, 8.204, 6.852], [1.174, 6.644, 10.204], [9.422, 1.562, 12.038], [5.322, 1.892, 14.035], [5.509, 3.759, 12.305], [7.624, 4.59, 7.822], [2.273, 9.062, 10.602], [6.649, 1.128, 16.179], [2.596, 3.153, 12.092], [2.486, 1.09, 10.345], [8.337, 10.475, 8.082], [10.288, 6.881, 9.393], [7.386, 8.302, 9.13], [2.1, 3.759, 9.604], [8.53, 10.086, 10.742], [5.408, 3.419, 7.685], [9.9, 5.67, 8.387], [5.758, 3.439, 13.859], [5.565, 0.596, 15.089], [10.489, 1.35, 7.67], [3.357, 1.663, 6.39], [2.0, 7.59, 11.258], [8.288, 2.269, 6.75], [0.963, 7.948, 12.541], [3.335, 6.901, 11.773], [4.753, 4.482, 14.585], [8.015, 8.492, 10.584], [9.252, 4.658, 5.9], [2.946, 2.609, 7.671], [0.332, 9.541, 6.239], [3.005, 5.408, 16.289], [2.288, 4.052, 7.999], [7.985, 3.82, 6.431], [8.599, 2.178, 9.386], [5.857, 2.892, 11.01], [4.647, 9.438, 7.471], [2.752, 10.203, 9.556], [0.233, 6.815, 6.217], [1.908, 10.267, 8.189], [6.268, 4.406, 8.675], [8.918, 1.454, 7.988], [4.84, 5.424, 6.067], [0.63, 6.833, 13.754], [10.433, 8.205, 8.466], [7.059, 7.156, 14.521], [6.669, 3.957, 10.124], [7.622, 9.087, 7.745], [9.225, 7.37, 10.547], [4.16, 0.255, 6.617], [5.475, 5.844, 8.642], [10.118, 1.535, 13.557], [4.175, 7.852, 7.223], [10.364, 5.351, 6.855], [8.543, 8.26, 6.692], [1.026, 4.237, 6.998], [3.642, 4.026, 15.707], [4.057, 0.365, 15.595], [4.233, 2.712, 5.473], [6.854, 1.626, 11.248], [5.255, 3.833, 6.089], [1.574, 5.568, 13.691], [6.749, 0.952, 23.283], [6.317, 9.743, 19.169], [6.752, 4.452, 23.293], [1.498, 0.95, 23.283], [10.229, 10.052, 17.607], [2.794, 9.693, 22.914], [0.367, 6.128, 17.637], [1.525, 6.109, 19.248], [9.519, 2.7, 21.524], [5.38, 0.898, 19.673], [2.541, 0.865, 18.515], [8.805, 2.449, 17.241], [9.191, 7.952, 23.335], [6.797, 6.199, 21.331], [7.156, 6.167, 19.284], [0.517, 7.583, 15.239], [6.794, 9.702, 21.326], [4.293, 5.242, 18.148], [6.001, 9.24, 17.322], [0.343, 1.084, 19.75], [5.593, 4.649, 19.639], [6.798, 2.708, 21.329], [5.853, 7.824, 19.745], [8.962, 4.694, 14.274], [1.546, 6.196, 21.331], [2.796, 2.696, 22.917], [6.75, 7.953, 23.284], [10.062, 8.008, 17.16], [6.129, 6.007, 17.55], [8.045, 9.699, 22.909], [4.266, 9.695, 21.524], [0.132, 0.95, 21.809], [8.046, 2.698, 22.913], [8.515, 8.874, 16.054], [8.046, 6.199, 22.916], [2.795, 6.194, 22.918], [0.131, 7.949, 21.81], [3.939, 7.946, 23.341], [9.816, 4.155, 17.725], [3.944, 4.444, 23.343], [8.239, 4.512, 18.94], [5.38, 7.946, 21.813], [0.503, 7.979, 19.556], [4.268, 6.196, 21.53], [8.523, 0.546, 16.726], [1.498, 7.946, 23.286], [0.135, 4.449, 21.814], [9.565, 6.428, 13.434], [1.219, 9.916, 19.084], [9.19, 0.946, 23.334], [9.517, 9.7, 21.518], [4.736, 7.456, 15.797], [3.938, 0.941, 23.336], [1.548, 2.706, 21.33], [1.823, 8.898, 17.25], [2.84, 4.387, 19.258], [0.338, 4.355, 19.637], [6.669, 7.633, 16.45], [5.385, 4.448, 21.817], [2.659, 2.954, 15.045], [1.755, 2.616, 19.23], [7.829, 0.381, 18.621], [4.271, 2.699, 21.53], [1.544, 9.697, 21.327], [9.194, 4.447, 23.337], [5.38, 0.946, 21.811], [9.113, 5.092, 16.09], [2.777, 7.543, 16.084], [1.501, 4.449, 23.292], [3.146, 6.88, 18.376], [9.518, 6.199, 21.527], [6.159, 9.839, 14.229], [0.967, 2.922, 17.454], [1.494, 3.708, 13.689], [1.104, 0.872, 13.656], [1.741, 9.576, 13.32], [3.135, 1.959, 13.453], [6.711, 2.6, 18.672], [4.966, 7.821, 13.434], [7.28, 3.753, 14.186], [4.474, 2.574, 10.27], [8.412, 8.818, 13.716], [2.004, 0.905, 16.132], [2.862, 5.107, 12.294], [8.311, 7.406, 18.124], [2.889, 8.484, 14.352], [4.477, 3.512, 17.038]]}, "run_times": ["melt and quench of 2 cells with the learned potential PET-MAD, 64 runs (160 atoms): 3,018 to 5,734 s each on 4 vCPUs (AMD EPYC, Intel Xeon).", "r²SCAN relaxation, 128 runs (160 atoms): 147 to 932 s each on 16 vCPUs (AMD EPYC, Intel Xeon).", "HSE06 single point, 4 runs (160 atoms): 391 to 880 s each on 16 vCPUs (AMD EPYC, Intel Xeon)."]}